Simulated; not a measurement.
{"formula": "CsP", "space_group": "P2_12_12_1", "property": "effective masses", "method": {"name": "r²SCAN+rVV10 without spin–orbit coupling or phonons, as the bare bands' conductivity masses, averaged over each edge's carriers at 300 K", "program": "The DFT code and BoltzTraP2 26.3.1", "known_error": "In our tests against HSE06 with spin–orbit coupling, r²SCAN's mean masses were 8% off for the electrons of 12 semiconductors and 13% off for the holes of nine, which were mostly too light."}, "notes": ["A carrier's mass is the harmonic mean over directions.", "The distance to the next band is the least at one k-point, among the states within 0.1 eV of the edge."], "caution": "The crystal's structure or ground state is in some doubt; see the notes after the results.", "values": {"electron_mass_mₑ": 0.63, "electron_masses_by_direction_mₑ": {"along a": 0.34, "along c": 0.67, "along b": 2.8}, "electron_density_of_states_mass_mₑ": 0.86, "effective_density_of_conduction_states_at_300_K_per_cm3": 2e+19, "conduction_bottom_at": "Γ", "distance_to_the_next_conduction_band_eV": 0.22, "hole_mass_mₑ": 0.88, "hole_masses_by_direction_mₑ": {"along a": 0.42, "along b": 2.0, "along c": 2.0}, "hole_density_of_states_mass_mₑ": 1.2, "effective_density_of_valence_states_at_300_K_per_cm3": 3.1e+19, "valence_top_at": "Γ", "distance_to_the_next_valence_band_eV": 0.03}, "structure": {"cell": {"a": 6.192, "b": 7.006, "c": 12.554}, "sites": [["Cs", "4a", 0.1132, 0.1295, 0.0878], ["Cs", "4a", 0.1568, 0.3493, 0.7198], ["P", "4a", 0.1091, 0.5979, 0.9743], ["P", "4a", 0.1545, 0.1882, 0.4104]], "relaxed_in": "r²SCAN+rVV10", "starting_structure": "a calculated one from the Alexandria database"}, "ground_state": {"method": "r²SCAN+rVV10", "program": "dft", "energy_above_hull_meV_per_atom": 15, "magnetic_order": "none"}, "notes_on_the_results": {"notes": ["The remaining notes are on the crystal's structure and ground state.", "At its size, the gap in r²SCAN+rVV10 is typically 20 to 40% too narrow, by our tests, and can be under half the real one."]}, "run_times": {"this_property": ["r²SCAN+rVV10 single point with band energies, 6 runs (16 atoms, 18 k-points): from 11 s (bands at 28 k-points) to 70 s (bands at 320 k-points) on 16 vCPUs, summing to 3.5 min.", "BoltzTraP2, band interpolation and Boltzmann transport (16 atoms, 6 bands, 555 irreducible k-points): 12 s on 4 vCPUs (AMD EPYC).", "Together these used 56 vCPU-minutes."]}}